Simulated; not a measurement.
{"formula": "Co3InN", "space_group": "Pm-3m", "property": "shifts of the vibrations at Γ with pressure", "method": {"name": "harmonic modes at Γ, from force constants by displacements in r²SCAN, in cells with 2% less and more volume, with the shape and atoms relaxed, in the same magnetic order", "program": "The DFT code, with our own scripts for the modes and their slopes", "known_error": "In our only test on a metal, Sb, the slope was nearly twice the measured one, while in 14 insulators without moments, half of 62 measured slopes, all under 10 cm⁻¹ per GPa, were met within 0.4."}, "notes": ["A Grüneisen parameter is −d ln ν/d ln V, and a slope is that times the frequency over the bulk modulus, both at zero pressure and 0 K.", "In our tests, two codes' Grüneisen parameters differed by up to 0.15 for lines above 170 cm⁻¹, and mostly by up to 0.4 for those from 90 to 150, and none under 90 was compared. For a line near 90 cm⁻¹ that pressure softens fast, they were −5.9 and −4.4.", "In our tests on 20 non-magnetic metals in r²SCAN, 1.5 times the k-points along each axis changed the highest line's Grüneisen parameter by 3% or less in 18, and by 10 and 14% in the other two.", "The k-points can move a metal's low modes far: in our tests a denser mesh raised one by half in one metal, and made a large imaginary one real in another.", "The remaining notes are on the crystal's structure and ground state.", "r²SCAN can give a metal moments that are too large, or that the real one lacks, and can choose the wrong order.", "r²SCAN puts the magnetic metals Cr, Fe and Co too low in energy beside many of their compounds, so this crystal's energy above the hull may be too high."], "caution": "Some of these results are doubtful; see the notes after them.", "values": {"highest_mode_slope_cm-1_per_GPa": 5.6, "highest_mode_gruneisen_parameter": 2.15, "least_gruneisen_parameter_of_modes_from_50_cm-1": 1.4, "modes": [{"frequency_cm-1": 165, "symmetry": "T1u", "allowed_in": "infrared", "gruneisen_parameter": 1.4, "slope_cm-1_per_GPa": 1.1, "kinetic_energy_and_motion": "Co 48%, In 45%"}, {"frequency_cm-1": 172, "symmetry": "T2u", "allowed_in": "neither Raman nor infrared", "gruneisen_parameter": 2.08, "slope_cm-1_per_GPa": 1.7, "kinetic_energy_and_motion": "Co 100%"}, {"frequency_cm-1": 224, "symmetry": "T1u", "allowed_in": "infrared", "gruneisen_parameter": 1.96, "slope_cm-1_per_GPa": 2.1, "kinetic_energy_and_motion": "Co 80%, In 17%"}, {"frequency_cm-1": 545, "symmetry": "T1u", "allowed_in": "infrared", "gruneisen_parameter": 2.15, "slope_cm-1_per_GPa": 5.6, "kinetic_energy_and_motion": "N 85%; stretches Co–N"}], "bulk_modulus_GPa": 211}, "structure": {"cell": {"a": 3.821}, "sites": [["Co", "3c", 0, 0.5, 0.5], ["In", "1a", 0, 0, 0], ["N", "1b", 0.5, 0.5, 0.5]], "relaxed_in": "r²SCAN", "starting_structure": "a calculated one from the Materials Project"}, "ground_state": {"method": "r²SCAN", "program": "dft", "energy_above_hull_meV_per_atom": 41, "magnetic_order": "ferromagnetic"}, "notes_on_the_results": {"notes": ["If it's really a metal, free electrons largely hide the infrared lines.", "A separate calculation of its harmonic spectrum, by frozen waves, found no imaginary mode at its own wavevectors."]}, "run_times": {"this_property": ["r²SCAN relaxation in a fixed cell, 3 runs (5 atoms, 1,458 k-points, spin-polarised, 1 step): 10 to 11 s each on 4 vCPUs (AMD EPYC), summing to 31 s.", "r²SCAN finite-difference Γ-point phonons with their ground state, 3 runs (5 atoms, 1,458 k-points, spin-polarised): 64 to 74 s each on 16 vCPUs (AMD EPYC), summing to 3.5 min.", "Together these used 58 vCPU-minutes."]}}